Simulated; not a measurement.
{"series": "Core levels after adsorption of compounds of Ti on bare NiSi(010), in the setting Pnma, whose b is the shortest axis", "what_changes": "the ligands", "about": "These values are gathered from the members' own records, and the series may have further members that aren't given here. A pair of members is compared in the methods that have both. The methods disagree on it if two put it in opposite orders, each by more than any stated margin, and it's otherwise too close to tell if one is within that margin. Signs are counted likewise. A percentage is null where the mean size is within the margin. Agreement between methods doesn't show that they're right.", "quantities": [{"quantity": "Ti 2p3/2 binding energy from the Fermi level, in eV", "methods_and_checks": ["Plane-wave PAW DFT in VASP 6.6.1, as the difference of total energies with and without a core hole, corrected on a surface for the hole's periodic images. Each functional takes the same structure, which r²SCAN+rVV10 in our DFT code relaxed, mostly from a learned potential's proposal. Each element's binding energies are tied to one measured line, so the functionals' agreement on their size shows little, and it's their changes between members that test them. The runs have a frozen core, and on our test molecules r²SCAN's 2p shifts of Al, Si, P and S were on average 6 to 7% larger than all-electron PySCF's, by up to 0.6 eV, and some metals' were off by as large a share or more. A small shift whose initial- and final-state parts nearly cancel can be off by a larger one. A member with unlike atoms of an element gives the sort that its note names. Unless the quantity names an element, that atom can be of another element from one member to the next, as the one that binds comes first. Outside metals each face has its own zero, its vacuum level, so a change of binding energy between faces includes that of their potentials, and spectra wouldn't show it as it stands. Members can differ in their site and coverage, and their own records have the known errors."], "members": [{"member": "TiCl4", "note": "2p3/2 of Ti in TiCl4, bonded to 4 Cl, and to Si of the surface; its own record has a doubt; its sort is unchecked against measurements. The runs are spin-polarised, and for such a Ti cases with and without spin compare poorly.", "r²SCAN": 453.79, "RPBE": 454.16, "PBEsol": 454.28}, {"member": "TiI4", "note": "The runs have no spin, and for such a Ti cases with and without spin compare poorly.", "RPBE": 454.46, "PBEsol": 454.45}, {"member": "Ti(OMe)4", "note": "2p3/2 of Ti in Ti(OMe)4, bonded to 4 O, and to 2 Ni of the surface; its own record has a doubt; its sort is unchecked against measurements. The runs have no spin, and for such a Ti cases with and without spin compare poorly.", "RPBE": 455.4, "PBEsol": 455.4}, {"member": "Ti(OiPr)4", "note": "2p3/2 of Ti in Ti(OiPr)4, bonded to 4 O, and to Si of the surface; its own record has a doubt; its sort is unchecked against measurements. The runs have no spin, and for such a Ti cases with and without spin compare poorly.", "RPBE": 455.65, "PBEsol": 455.63}]}, {"quantity": "shift of the named atom's line from the free molecule's, in eV", "methods_and_checks": ["Plane-wave PAW DFT in VASP 6.6.1, as the difference of total energies with and without a core hole, corrected on a surface for the hole's periodic images. Each functional takes the same structure, which r²SCAN+rVV10 in our DFT code relaxed, mostly from a learned potential's proposal. Each element's binding energies are tied to one measured line, so the functionals' agreement on their size shows little, and it's their changes between members that test them. The runs have a frozen core, and on our test molecules r²SCAN's 2p shifts of Al, Si, P and S were on average 6 to 7% larger than all-electron PySCF's, by up to 0.6 eV, and some metals' were off by as large a share or more. A small shift whose initial- and final-state parts nearly cancel can be off by a larger one. A member with unlike atoms of an element gives the sort that its note names. Unless the quantity names an element, that atom can be of another element from one member to the next, as the one that binds comes first. Outside metals each face has its own zero, its vacuum level, so a change of binding energy between faces includes that of their potentials, and spectra wouldn't show it as it stands. Members can differ in their site and coverage, and their own records have the known errors."], "members": [{"member": "TiCl4", "note": "2p3/2 of Ti in TiCl4, bonded to 4 Cl, and to Si of the surface; counted from free TiCl4's Ti bonded to 4 Cl; its own record has a doubt; its sort is unchecked against measurements. The runs are spin-polarised, and for such a Ti cases with and without spin compare poorly.", "r²SCAN": -6.45, "RPBE": -5.89, "PBEsol": -5.55}, {"member": "TiI4", "note": "The runs have no spin, and for such a Ti cases with and without spin compare poorly.", "RPBE": -3.78, "PBEsol": -3.64}, {"member": "Ti(OMe)4", "note": "2p3/2 of Ti in Ti(OMe)4, bonded to 4 O, and to 2 Ni of the surface; counted from free Ti(OMe)4's Ti bonded to 4 O; its own record has a doubt; its sort is unchecked against measurements. The runs have no spin, and for such a Ti cases with and without spin compare poorly.", "RPBE": -2.44, "PBEsol": -2.18}, {"member": "Ti(OiPr)4", "note": "2p3/2 of Ti in Ti(OiPr)4, bonded to 4 O, and to Si of the surface; counted from free Ti(OiPr)4's Ti bonded to 4 O; its own record has a doubt; its sort is unchecked against measurements. The runs have no spin, and for such a Ti cases with and without spin compare poorly.", "PBEsol": -1.62}]}, {"quantity": "shift from the substrate's own line, of a surface atom that the species has changed, in eV", "methods_and_checks": ["Plane-wave PAW DFT in VASP 6.6.1, as the difference of total energies with and without a core hole, corrected on a surface for the hole's periodic images. Each functional takes the same structure, which r²SCAN+rVV10 in our DFT code relaxed, mostly from a learned potential's proposal. Each element's binding energies are tied to one measured line, so the functionals' agreement on their size shows little, and it's their changes between members that test them. The runs have a frozen core, and on our test molecules r²SCAN's 2p shifts of Al, Si, P and S were on average 6 to 7% larger than all-electron PySCF's, by up to 0.6 eV, and some metals' were off by as large a share or more. A small shift whose initial- and final-state parts nearly cancel can be off by a larger one. A member with unlike atoms of an element gives the sort that its note names. Unless the quantity names an element, that atom can be of another element from one member to the next, as the one that binds comes first. Outside metals each face has its own zero, its vacuum level, so a change of binding energy between faces includes that of their potentials, and spectra wouldn't show it as it stands. Members can differ in their site and coverage, and their own records have the known errors."], "members": [{"member": "TiCl4", "note": "2p3/2 of surface Ni bonded to 4 Si, and to Cl of the species; its sort is unchecked against measurements", "r²SCAN": -0.77, "RPBE": -0.73, "PBEsol": -0.7}, {"member": "TiI4", "note": "2p3/2 of surface Ni bonded to 4 Si, and to I and Ti of the species; its own record has a doubt; its sort is unchecked against measurements", "r²SCAN": -0.63, "RPBE": -0.61, "PBEsol": -0.6}, {"member": "Ti(OMe)4", "note": "2p3/2 of surface Ni bonded to 4 Si, and to Ti of the species; its own record has a doubt; its sort is unchecked against measurements", "r²SCAN": -0.25, "RPBE": -0.25, "PBEsol": -0.26}, {"member": "Ti(OiPr)4", "note": "2p3/2 of surface Ni bonded to 4 Si, and to O of the species; its own record has a doubt; its sort is unchecked against measurements", "r²SCAN": -0.75, "RPBE": -0.72, "PBEsol": -0.7}], "agreement": {"margin": 0.1, "all methods": {"on_each_member's_sign": {"agree": 4, "disagree": 0}, "on_each_pair's_order": {"agree": 3, "disagree": 0, "too_close_to_tell": 3}}, "RPBE against r²SCAN": {"on_each_member's_sign": {"agree": 4, "disagree": 0}, "on_each_pair's_order": {"agree": 5, "disagree": 0, "too_close_to_tell": 1}, "mean_difference": 0.0225, "mean_absolute_difference_as_percent_of_the_mean_size": 3.8, "mean_absolute_difference_in_changes_between_members_as_percent_of_their_mean_size": 7.7}, "PBEsol against r²SCAN": {"on_each_member's_sign": {"agree": 4, "disagree": 0}, "on_each_pair's_order": {"agree": 3, "disagree": 0, "too_close_to_tell": 3}, "mean_difference": 0.035, "mean_absolute_difference_as_percent_of_the_mean_size": 6.7, "mean_absolute_difference_in_changes_between_members_as_percent_of_their_mean_size": 15.5}}}, {"quantity": "O 1s binding energy from the Fermi level, in eV", "methods_and_checks": ["Plane-wave PAW DFT in VASP 6.6.1, as the difference of total energies with and without a core hole, corrected on a surface for the hole's periodic images. Each functional takes the same structure, which r²SCAN+rVV10 in our DFT code relaxed, mostly from a learned potential's proposal. Each element's binding energies are tied to one measured line, so the functionals' agreement on their size shows little, and it's their changes between members that test them. The runs have a frozen core, and on our test molecules r²SCAN's 2p shifts of Al, Si, P and S were on average 6 to 7% larger than all-electron PySCF's, by up to 0.6 eV, and some metals' were off by as large a share or more. A small shift whose initial- and final-state parts nearly cancel can be off by a larger one. A member with unlike atoms of an element gives the sort that its note names. Unless the quantity names an element, that atom can be of another element from one member to the next, as the one that binds comes first. Outside metals each face has its own zero, its vacuum level, so a change of binding energy between faces includes that of their potentials, and spectra wouldn't show it as it stands. Members can differ in their site and coverage, and their own records have the known errors."], "members": [{"member": "Ti(OMe)4", "note": "1s of O in Ti(OMe)4, bonded to C and Ti, and to Si of the surface; its own record has a doubt; its sort is unchecked against measurements", "r²SCAN": 532.78, "RPBE": 532.7, "PBEsol": 532.85}, {"member": "Ti(OiPr)4", "note": "1s of O in Ti(OiPr)4, bonded to C and Ti, and to Si of the surface; its own record has a doubt; its sort is unchecked against measurements", "r²SCAN": 532.25, "RPBE": 532.17, "PBEsol": 532.32}], "agreement": {"margin": 0.1, "all methods": {"on_each_member's_sign": {"agree": 2, "disagree": 0}, "on_each_pair's_order": {"agree": 1, "disagree": 0}}, "RPBE against r²SCAN": {"on_each_member's_sign": {"agree": 2, "disagree": 0}, "on_each_pair's_order": {"agree": 1, "disagree": 0}, "mean_difference": -0.08, "mean_absolute_difference_as_percent_of_the_mean_size": 0.0, "mean_absolute_difference_in_changes_between_members_as_percent_of_their_mean_size": 0.0}, "PBEsol against r²SCAN": {"on_each_member's_sign": {"agree": 2, "disagree": 0}, "on_each_pair's_order": {"agree": 1, "disagree": 0}, "mean_difference": 0.07, "mean_absolute_difference_as_percent_of_the_mean_size": 0.0, "mean_absolute_difference_in_changes_between_members_as_percent_of_their_mean_size": 0.0}}}, {"quantity": "C 1s binding energy from the Fermi level, in eV", "methods_and_checks": ["Plane-wave PAW DFT in VASP 6.6.1, as the difference of total energies with and without a core hole, corrected on a surface for the hole's periodic images. Each functional takes the same structure, which r²SCAN+rVV10 in our DFT code relaxed, mostly from a learned potential's proposal. Each element's binding energies are tied to one measured line, so the functionals' agreement on their size shows little, and it's their changes between members that test them. The runs have a frozen core, and on our test molecules r²SCAN's 2p shifts of Al, Si, P and S were on average 6 to 7% larger than all-electron PySCF's, by up to 0.6 eV, and some metals' were off by as large a share or more. A small shift whose initial- and final-state parts nearly cancel can be off by a larger one. A member with unlike atoms of an element gives the sort that its note names. Unless the quantity names an element, that atom can be of another element from one member to the next, as the one that binds comes first. Outside metals each face has its own zero, its vacuum level, so a change of binding energy between faces includes that of their potentials, and spectra wouldn't show it as it stands. Members can differ in their site and coverage, and their own records have the known errors."], "members": [{"member": "Ti(OMe)4", "note": "1s of C in Ti(OMe)4, bonded to 3 H and O; its own record has a doubt; its sort is unchecked against measurements", "r²SCAN": 286.84, "RPBE": 286.74, "PBEsol": 286.69}, {"member": "Ti(OiPr)4", "note": "1s of C in Ti(OiPr)4, bonded to H, O and 2 C; its own record has a doubt; its sort is unchecked against measurements", "r²SCAN": 286.7, "RPBE": 286.62, "PBEsol": 286.65}], "agreement": {"margin": 0.1, "all methods": {"on_each_member's_sign": {"agree": 2, "disagree": 0}, "on_each_pair's_order": {"agree": 0, "disagree": 0, "too_close_to_tell": 1}}, "RPBE against r²SCAN": {"on_each_member's_sign": {"agree": 2, "disagree": 0}, "on_each_pair's_order": {"agree": 1, "disagree": 0}, "mean_difference": -0.09, "mean_absolute_difference_as_percent_of_the_mean_size": 0.0, "mean_absolute_difference_in_changes_between_members_as_percent_of_their_mean_size": 14.3}, "PBEsol against r²SCAN": {"on_each_member's_sign": {"agree": 2, "disagree": 0}, "on_each_pair's_order": {"agree": 0, "disagree": 0, "too_close_to_tell": 1}, "mean_difference": -0.1, "mean_absolute_difference_as_percent_of_the_mean_size": 0.0, "mean_absolute_difference_in_changes_between_members_as_percent_of_their_mean_size": 71.4}}}]}